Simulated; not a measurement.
{"formula": "ErAgW2O8", "space_group": "C2/m", "property": "refractive index and optical absorption", "method": {"name": "r²SCAN by independent particles, moved to HSE06's gap, without excitons, local fields, phonons or spin–orbit coupling", "program": "our DFT code"}, "notes": ["If p, d or f levels of W form a band edge, spin–orbit coupling mixes them, which can brighten a weak or forbidden transition, though not one that parity forbids. The 4f electrons of Er are held in the core, so every transition from or to them is missing, and the real crystal can absorb light below these onsets.", "The onsets share the error of HSE06's gap. In our tests on 35 oxides of early transition metals to which it gave over 4 eV, HSE06's gap was always wider than the measured one, mostly an edge of absorption, by 1.0 eV on average.", "Coordinates of k are in the reciprocal axes of the conventional cell.", "The remaining notes are on the crystal's structure and ground state.", "Er is calculated as trivalent, with its 4f electrons held in the core, so their moment and levels are left out. Its PAW file is pslibrary's, regenerated with an added f projector that was set by agreement with VASP.", "r²SCAN puts Cu's and Ag's filled d levels too high, so such a compound's gap is typically 0.8 to 1.5 eV too narrow, and can close.", "With spin–orbit coupling a gap in r²SCAN is usually too narrow, so it needn't be nearer the real one than the gap without.", "The ground state's values with spin–orbit coupling are our DFT code's without it, plus the changes that VASP finds in r²SCAN, since our DFT code can't add it with our PAW files that hold 4f electrons in the core."], "caution": "Some of these results are doubtful; see the notes after them.", "values": {"refractive_index_at_long_wavelengths": 2.15, "electronic_permittivity": 4.62, "refractive_index_at_589_nm": 2.21, "refractive_index_at_589_nm_by_polarisation": {"along b": 2.18, "at 16° from c": 2.2, "at 21° from a": 2.23}, "birefringence_at_long_wavelengths": 0.038, "birefringence_at_589_nm": 0.046, "abbe_number": 29, "onset_of_direct_absorption_at_1_per_μm_eV": 4.75, "onset_above_band_gap_eV": 0.25, "onset_of_direct_absorption_at_10_per_μm_eV": 5.01, "direct_absorption_at_589_nm_per_μm": 0, "efficiency_of_an_ideal_solar_cell_0.5_μm_thick_by_direct_absorption_percent": 0.0}, "structure": {"cell": {"a": 9.808, "b": 10.652, "c": 7.18, "beta": 126.99}, "sites": [["Ag", "4i", 0.1818, 0, 0.5169], ["Er", "4g", 0, 0.193, 0], ["W", "4h", 0, 0.3325, 0.5], ["W", "4i", 0.2938, 0, 0.0305], ["O", "4i", 0.0591, 0, 0.8686], ["O", "4i", 0.4774, 0, 0.6617], ["O", "8j", 0.0477, 0.2324, 0.3495], ["O", "8j", 0.1697, 0.3691, 0.088], ["O", "8j", 0.2266, 0.3747, 0.7537]], "relaxed_in": "r²SCAN", "starting_structure": "a measured one from the Crystallography Open Database"}, "ground_state": {"method": "r²SCAN", "program": "our DFT code", "energy_above_hull_meV_per_atom": 0, "magnetic_order_without_4f_moments": "none"}, "notes_on_the_results": {"notes": ["Every transition is moved up by 1.17 eV, which makes the least direct gap 4.52 eV, as in HSE06. That is also its band gap, to within 0.02 eV.", "The transition across r²SCAN's least direct gap, at a point near k = (0, 0.4, 0), is weak: its Kane energy 2|p|²/m is 0.02 eV, as a mean over polarisations. The first transition at that point whose mean Kane energy is 1 eV or more lies 1.39 eV higher.", "The polarisations' onsets lie close together: their spread, from where one reaches 1 per μm to where all do, is 0.05 eV.", "Up to 12 eV, the mean ε₂, smoothed, has peaks of 6.6 at 6.9 eV and 5.2 at 11.1 eV.", "Spin–orbit coupling, which is left out, narrows the least direct gap by an estimated 0.12 eV, and may move the onsets by as much.", "The remaining notes are on the crystal's structure and ground state.", "The ground state's band edges weren't searched for again with spin–orbit coupling, so its gap with that may be too wide."], "on_the_method": {"known_error": "We have no test with 4f electrons held in the core, and in our tests on 54 other crystals with direct gaps over 1.2 eV, it missed the refractive index measured below the gap by 3% on average."}}, "run_times": {"this_property": ["Our DFT code, HSE06 single point with band energies (24 atoms, 3×3×3 k-mesh, bands at 9 k-points): 3.7 min on 16 vCPUs (AMD EPYC).", "Our DFT code, r²SCAN single point with independent-particle optics, 2 runs (24 atoms, 60 k-points): 45 s (1 k-point for the optics, 67 empty bands) and 13 min (97 empty bands) on 4 vCPUs (AMD EPYC).", "Together these used 1.9 vCPU-hours."]}}